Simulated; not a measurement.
{"formula": "SrGaSi", "space_group": "Pmmm", "property": "electric field gradients and quadrupole couplings", "method": {"name": "r²SCAN", "program": "dft", "known_error": "In our tests on 74 crystals, 83 quadrupole couplings of various elements lay typically 10% from the measured ones, and within 25% four times in five, though small ones can be far off."}, "notes": ["The gradients are for atoms at rest. Vzz is the tensor's principal value of largest size. A coupling is the size of eQVzz/h, for the isotope's tabulated quadrupole moment Q (Stone, IAEA, INDC(NDS)-0833, 2021). A site's number counts its element's sites in the structure's order."], "caution": "Some of these results are doubtful; see the notes after them.", "structure": {"cell": {"a": 4.181, "b": 4.744, "c": 7.223}, "sites": [["Sr", "1a", 0, 0, 0], ["Sr", "1d", 0.5, 0, 0.5], ["Ga", "2r", 0, 0.5, 0.3305], ["Si", "2t", 0.5, 0.5, 0.1627]], "relaxed_in": "r²SCAN", "starting_structure": "a calculated one from the Alexandria database"}, "values": {"sites": {"Sr1": {"Vzz_1e21_V_per_m2": -1.13, "asymmetry": 0.2, "isotope": "87Sr", "quadrupole_coupling_size_MHz": 8.34, "highest_NQR_line_MHz": 1.38}, "Sr2": {"Vzz_1e21_V_per_m2": -1.99, "asymmetry": 0.7, "isotope": "87Sr", "quadrupole_coupling_size_MHz": 14.6, "highest_NQR_line_MHz": 2.34}, "Ga": {"Vzz_1e21_V_per_m2": -1.0, "asymmetry": 0.12, "Vzz_axis": "along c (towards a neighbouring Ga)", "isotope": "69Ga", "quadrupole_coupling_size_MHz": 4.13, "highest_NQR_line_MHz": 2.07}, "Si": {"Vzz_1e21_V_per_m2": -1.55, "asymmetry": 0.54}}}, "ground_state": {"method": "r²SCAN", "program": "dft", "energy_above_hull_meV_per_atom": 0, "magnetic_order": "none"}, "notes_on_the_results": {"notes": ["By Löwdin's projections, Ga's p orbital along the axis of Vzz holds 0.76 electrons, and the two across it 0.80 each on average. These counts move charge from anions to cations, so they compare only between sites with like neighbours, and to about 0.03 electron. In our tests an imbalance of under 0.2 electron followed the gradient poorly.", "At Sr1, Sr2 and Si, a coarser mesh of k-points may change the gradient by up to a quarter, or by 0.04 × 10²¹ V/m² where it is small."]}, "run_times": {"this_property": ["r²SCAN single point with electric field gradients (6 atoms, 2,688 k-points): 12 s on 16 vCPUs (AMD EPYC).", "r²SCAN single point with electric field gradients (6 atoms, 1,320 k-points): 28 s on 4 vCPUs (AMD EPYC).", "r²SCAN single point (6 atoms, 630 k-points): 22 s on 4 vCPUs (AMD EPYC).", "Together these used 6.5 vCPU-minutes."]}}